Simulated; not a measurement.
{"formula": "C16H10ClNO2", "space_group": "P-1", "property": "band gap", "method": {"name": "HSE06, without phonons or spin–orbit coupling, but for the values that name the coupling", "program": "dft", "known_error": ""}, "notes": ["Coordinates of k are in the reciprocal axes of the conventional cell."], "structure": {"cell": {"a": 7.298, "b": 7.86, "c": 12.269, "alpha": 77.51, "beta": 86.72, "gamma": 63.73}, "sites": [["C", "2i", 0.0121, 0.2934, 0.3238], ["C", "2i", 0.0403, 0.6938, 0.5655], ["C", "2i", 0.0845, 0.1686, 0.5238], ["C", "2i", 0.1076, 0.5643, 0.7752], ["C", "2i", 0.1297, 0.7375, 0.0619], ["C", "2i", 0.1448, 0.8035, 0.1557], ["C", "2i", 0.1933, 0.1361, 0.3059], ["C", "2i", 0.2353, 0.4763, 0.9549], ["C", "2i", 0.2522, 0.5441, 0.0548], ["C", "2i", 0.2639, 0.0157, 0.5036], ["C", "2i", 0.2832, 0.6773, 0.2431], ["C", "2i", 0.314, 0.227, 0.8495], ["C", "2i", 0.319, -0.0007, 0.3945], ["C", "2i", 0.3298, 0.2842, 0.9493], ["C", "2i", 0.3911, 0.4182, 0.1436], ["C", "2i", 0.405, 0.485, 0.2369], ["H", "2i", 0.0214, 0.8336, -0.0062], ["H", "2i", 0.0406, 0.1824, 0.6085], ["H", "2i", 0.0469, 0.9526, 0.1614], ["H", "2i", 0.2363, 0.1259, 0.2208], ["H", "2i", 0.2963, 0.7279, 0.3162], ["H", "2i", 0.3617, 0.9103, 0.5736], ["H", "2i", 0.42, 0.17, 0.0185], ["H", "2i", 0.4615, 0.8832, 0.3778], ["H", "2i", 0.4904, 0.2689, 0.1399], ["H", "2i", 0.5129, 0.3872, 0.3053], ["O", "2i", 0.1951, 0.3802, 0.762], ["O", "2i", 0.3877, 0.0658, 0.8295], ["N", "2i", 0.1199, 0.6179, 0.8656], ["Cl", "2i", 0.2704, 0.5165, 0.5333]], "relaxed_in": "r²SCAN+rVV10", "starting_structure": "a measured one from the Crystallography Open Database"}, "values": {"band_gap_eV": 3.35, "gap_type": "indirect, but nearly direct", "valence_top_at": "zone-boundary point k = (0.5, 0, 0)", "conduction_bottom_at": "zone-boundary point k = (0.5, 0, −0.5)", "least_direct_gap_eV": 3.37, "least_direct_gap_at": "zone-boundary point k = (0.5, 0, −0.5)", "band_gap_with_spin_orbit_eV": 3.35}, "ground_state": {"method": "r²SCAN+rVV10", "program": "dft", "energy_above_hull_meV_per_atom": 278, "band_gap_eV": 2.68, "magnetic_order": "none"}, "notes_on_the_results": {"notes": ["At their nearest, the two edges' k-points lie 0.26 Å⁻¹ apart.", "Spin–orbit coupling doesn't change the gap in r²SCAN on this structure, and so is taken not to change HSE06's."]}, "run_times": {"this_property": ["HSE06 single point with band energies (60 atoms, 18 k-points, bands at 6 k-points): 48 s on 32 vCPUs (Intel Xeon).", "r²SCAN single point, 2 runs (60 atoms): 9 s (18 k-points) and 12 s (75 k-points) on 16 vCPUs (AMD EPYC).", "r²SCAN single point with band energies, 2 runs (60 atoms, 18 k-points): 14 s (bands at 45 k-points) and 64 s (bands at 96 k-points) on 16 vCPUs.", "r²SCAN+SOC single point with band energies (60 atoms, 18 k-points, with a search for the band edges over many further k-points): 17 s on 16 vCPUs (AMD EPYC).", "Together these used 57 vCPU-minutes.", "Of these, the runs added for a study of the band edges with spin–orbit coupling (methods run: r²SCAN, r²SCAN+SOC) used 31 vCPU-minutes.", "A calculation may also rest on runs that weren't added for it."]}}